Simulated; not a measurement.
{"formula": "Sr2SnO4", "space_group": "Cmce", "property": "electric field gradients and quadrupole couplings", "method": {"name": "r²SCAN", "program": "dft", "known_error": "In our tests on 74 crystals, 83 quadrupole couplings of various elements lay typically 10% from the measured ones, and within 25% four times in five, though small ones can be far off."}, "notes": ["The gradients are for atoms at rest. Vzz is the tensor's principal value of largest size. A coupling is the size of eQVzz/h, for the isotope's tabulated quadrupole moment Q (Stone, IAEA, INDC(NDS)-0833, 2021). A site's number counts its element's sites in the structure's order.", "Spin–orbit coupling is left out, which can move the gradients at and beside Sn. In our tests it moved some heavy elements' by next to nothing, and Bi's in Bi₂Se₃ by over half.", "The remaining notes are on the crystal's structure and ground state.", "The gap in r²SCAN is typically 20 to 30% too narrow, by our tests."], "values": {"sites": {"Sr": {"Vzz_1e21_V_per_m2": -5.43, "asymmetry": 0.38, "isotope": "87Sr", "quadrupole_coupling_size_MHz": 40.0, "highest_NQR_line_MHz": 6.59}, "Sn": {"Vzz_1e21_V_per_m2": -7.3, "asymmetry": 0.21}, "O1": {"Vzz_1e21_V_per_m2": 8.25, "asymmetry": 0.11, "Vzz_axis": "towards a neighbouring Sn", "isotope": "17O", "quadrupole_coupling_size_MHz": 5.1, "highest_NQR_line_MHz": 1.53}, "O2": {"Vzz_1e21_V_per_m2": 4.93, "asymmetry": 0.26, "Vzz_axis": "towards a neighbouring Sn", "isotope": "17O", "quadrupole_coupling_size_MHz": 3.05, "highest_NQR_line_MHz": 0.903}}}, "structure": {"cell": {"a": 5.718, "b": 12.535, "c": 5.807}, "sites": [["Sr", "8f", 0, 0.1469, 0.4873], ["Sn", "4a", 0, 0, 0], ["O", "8e", 0.25, 0.4833, 0.25], ["O", "8f", 0, 0.1628, 0.0468]], "relaxed_in": "r²SCAN", "starting_structure": "a calculated one from the Materials Project"}, "ground_state": {"method": "r²SCAN", "program": "dft", "energy_above_hull_meV_per_atom": 0, "magnetic_order": "none"}, "notes_on_the_results": {"notes": ["By Löwdin's projections, O1's p orbital along the axis of Vzz holds 1.55 electrons, and the two across it 1.77 each on average; O2's p orbital along the axis of Vzz holds 1.58 electrons, and the two across it 1.73 each on average. These counts move charge from anions to cations, so they compare only between sites with like neighbours, and to about 0.03 electron. They can explain a change of tens of percent in a gradient, but no smaller one."]}, "run_times": {"this_property": ["r²SCAN single point with electric field gradients (14 atoms, 200 k-points): 7 s on 4 vCPUs (AMD EPYC).", "r²SCAN single point (14 atoms, 200 k-points): 9 s on 4 vCPUs (AMD EPYC).", "Together these used 64 vCPU-seconds."]}}